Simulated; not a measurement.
{"formula": "Ba3Y2O6", "space_group": "I4/mmm", "property": "refractive index and optical absorption", "method": {"name": "r²SCAN by independent particles, moved to HSE06's gap, without excitons, local fields, phonons or spin–orbit coupling", "program": "dft", "known_error": "In our tests on 54 crystals with direct gaps over 1.2 eV, it missed the refractive index measured below the gap by 3% on average, while Abbe numbers were about a quarter too high, and absorption near the edge was often only half the measured."}, "notes": ["The onsets share the error of HSE06's gap. In our tests on 150 semiconductors to which it gave 1 to 4 eV, HSE06 missed the measured gap by 0.3 eV on average, and was up to about 1 eV too narrow in ionic ones.", "Coordinates of k are in the reciprocal axes of the conventional cell.", "The remaining notes are on the crystal's structure and ground state.", "The gap in r²SCAN is typically 20 to 30% too narrow, by our tests."], "caution": "The crystal's structure or ground state is in some doubt; see the notes after the results.", "structure": {"cell": {"a": 4.374, "c": 21.475}, "sites": [["Ba", "2a", 0, 0, 0], ["Ba", "4e", 0, 0, 0.1828], ["Y", "4e", 0, 0, 0.3987], ["O", "4e", 0, 0, 0.3001], ["O", "8g", 0, 0.5, 0.0826]], "relaxed_in": "r²SCAN", "starting_structure": "a calculated one from the Materials Project"}, "values": {"refractive_index_at_long_wavelengths": 1.92, "electronic_permittivity": 3.68, "refractive_index_at_589_nm": 1.96, "refractive_index_at_589_nm_by_polarisation": {"across c": 1.93, "along c": 2.01}, "birefringence_at_long_wavelengths": 0.077, "birefringence_at_589_nm": 0.087, "abbe_number": 34, "onset_of_direct_absorption_at_1_per_μm_eV": 4.66, "onset_above_band_gap_eV": 0.67, "onset_of_direct_absorption_at_10_per_μm_eV": 5.41, "direct_absorption_at_589_nm_per_μm": 0, "efficiency_of_an_ideal_solar_cell_0.5_μm_thick_by_direct_absorption_percent": 0.0}, "ground_state": {"method": "r²SCAN", "program": "dft", "energy_above_hull_meV_per_atom": 48, "magnetic_order": "none"}, "notes_on_the_results": {"notes": ["Every transition is moved up by 0.99 eV, which makes the least direct gap 3.99 eV, as in HSE06. That is also its band gap.", "The transition across r²SCAN's least direct gap, at the zone-boundary point k = (0.5, 0.5, 0), is forbidden or nearly so: its Kane energy 2|p|²/m is under 0.01 eV. The first transition at that point whose mean Kane energy is 1 eV or more lies 2.64 eV higher.", "Direct absorption that is under 1 per μm, but can still matter in a thick piece, begins at the least direct gap of 3.99 eV.", "Some polarisation reaches 1 per μm at 4.63 eV, and at 4.86 eV all of them do, a spread of 0.23 eV. By axis, it is first reached at 4.63 eV across c and 4.86 eV along c.", "Up to 11 eV, the mean ε₂, smoothed, has peaks of 4.1 at 6.8 eV, 5.9 at 8.0 eV and 4.5 at 9.6 eV.", "The remaining notes are on the crystal's structure and ground state.", "Learned potentials relaxed some other structures of this formula and put them higher, and DFT didn't calculate them, so one may still be lower."]}, "run_times": {"this_property": ["HSE06 single point (11 atoms, 64 k-points): 8 s on 16 vCPUs (AMD EPYC).", "r²SCAN single point with independent-particle optics, 2 runs (11 atoms, 100 k-points): 10 s (1 k-point for the optics, 45 empty bands) and 2.9 min (66 empty bands) on 4 vCPUs (AMD EPYC).", "Together these used 15 vCPU-minutes."]}}